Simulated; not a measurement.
{"formula": "Ba2TeSe", "space_group": "Pmmn", "property": "spin–orbit splittings at the band edges", "method": {"name": "r²SCAN with spin–orbit coupling", "program": "dft", "known_error": "In our tests on 11 semiconductors with no atom heavier than tellurium, r²SCAN's split-off energies were typically 5% under the measured ones (in Carrier and Wei, arXiv:cond-mat/0403409), while its gaps are usually too narrow, and its spin splittings have had only one test against measurement (Sakano et al., arXiv:1205.3005)."}, "notes": ["The bands, and so the gap, were made self-consistent with spin–orbit coupling, with no atom moved.", "The crystal has an inversion, which with time reversal keeps every level twofold, so no band's spins are split.", "Coordinates of k are in the reciprocal axes of the conventional cell.", "The remaining notes are on the crystal's structure and ground state.", "The gap in r²SCAN+rVV10 is typically 20 to 30% too narrow, by our tests.", "With spin–orbit coupling a gap in r²SCAN+rVV10 is usually too narrow, so it needn't be nearer the real one than the gap without."], "caution": "Some of these results are doubtful; see the notes after them.", "structure": {"origin_choice": 2, "cell": {"a": 4.797, "b": 6.838, "c": 9.653}, "sites": [["Ba", "2a", 0.25, 0.25, 0.1131], ["Ba", "2a", 0.25, 0.25, 0.6384], ["Te", "2b", 0.25, 0.75, 0.6262], ["Se", "2b", 0.25, 0.75, 0.1215]], "relaxed_in": "r²SCAN+rVV10", "starting_structure": "a calculated one from the Open Quantum Materials Database"}, "values": {"r²SCAN_gap_without_the_coupling_eV": 2.02, "r²SCAN_gap_with_the_coupling_eV": 1.81, "valence_top_at": "Γ", "conduction_bottom_at": "zone-boundary point k = (0.5, 0, 0)", "valence_spin_splitting_meV": 0, "valence_spin_splitting_coefficient_α_eV_Å": 0, "conduction_spin_splitting_meV": 0, "conduction_spin_splitting_coefficient_α_eV_Å": 0}, "ground_state": {"method": "r²SCAN+rVV10", "program": "dft", "energy_above_hull_meV_per_atom": 16, "magnetic_order": "none"}, "notes_on_the_results": {"notes": ["Without the coupling, the valence edge at Γ has three levels within 131 meV. With it, the second pair of levels there lies 94 meV lower than the first, and the third 335 meV lower. The closest fit to one threefold level has a split-off energy of 271 meV. That doesn't count as a value, since without the coupling another level lies only 164 meV beyond them, and may be among those pairs.", "Without the coupling, the conduction edge isn't a threefold level that lies clear of the other bands, so it gets no split-off energy."]}, "run_times": {"this_property": ["r²SCAN single point, 2 runs (8 atoms): 16 s (36 k-points) and 23 s (120 k-points) on 4 vCPUs (Intel Xeon).", "r²SCAN single point with band energies, 2 runs (8 atoms, 36 k-points): 21 s (bands at 72 k-points) and 21 s (bands at 18 k-points) on 4 vCPUs (Intel Xeon).", "r²SCAN+SOC single point with band energies (8 atoms, 36 k-points, with a search for the band edges over many further k-points): 15 s on 16 vCPUs (Intel Xeon).", "Together these used 9.4 vCPU-minutes."]}}